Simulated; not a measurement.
{"formula": "C16H11Cl2NO4", "space_group": "P-1", "property": "relaxed structure and formation energy", "method": {"name": "r²SCAN+rVV10", "program": "dft", "known_error": "On molecular and organic crystals with hydrogen in our tests, none with a Hubbard U, it put 14 formation energies 0.1 eV per atom below their measured enthalpies, and made volumes 5% too small, on average. Its competing phases and elements may have used any of our builds. Put on one zero, their energies agreed within 0.13 meV per atom in nine of ten, but about one magnetic run in fifty ended in another state."}, "notes": ["The hull is built from a list of measured and predicted phases of these elements, in the same method. Most of those were relaxed by a learned potential and then loosely by DFT, which in a few left the potential's cell as it was.", "The formation energy leaves out zero-point energy, which matters with so much hydrogen.", "The cohesive energy is relative to free atoms, and not to free molecules.", "An organic compound can lie far above the hull and still keep, since its bonds change only over high barriers.", "The groups are judged by their atoms' distances, and leave out bonds to metals.", "A label such as C1 counts that element's sites, in the structure's order.", "The formation energy is relative to graphite, H₂ molecules, O₂ molecules, N₂ molecules and Cl₂ molecules.", "Our list of phases has no other structure of this formula, so none was compared.", "In a crystal of molecules, the gap in r²SCAN+rVV10 was typically 35 to 45% narrower than by G₀W₀ in our tests."], "caution": "Some of these results are doubtful; see the notes after them.", "values": {"formation_energy_eV_per_atom": -0.21, "energy_above_hull_meV_per_atom": 311, "cohesive_energy_eV_per_atom": 5.15, "band_gap_eV": 2.94, "gap_is_direct": true, "least_direct_gap_eV": 2.94, "density_g_per_cm3": 1.64, "volume_Å3_per_atom": 10.52, "magnetic_order": "none", "covalent_groups_of_non_metals_per_formula_unit": {"C16H11Cl2NO4": 1}, "dimensions_of_bonding": 0, "is_polar": false, "nearest_neighbours_Å": {"C–H": 1.08, "C–O": 1.21, "C–N": 1.27, "C–C": 1.38, "C–Cl": 1.73}, "neighbours": {"C1, C6, C8, C13 and C14": "1 H at 1.08 Å and 2 C at 1.38 to 1.40 Å (C–C–C 119 to 121°)", "C2 and C4": "2 C at 1.39 to 1.40 Å (122° apart) and 1 Cl at 1.73 Å", "C3 and C16": "3 C at 1.40 to 1.48 Å", "C5 and C7": "3 H at 1.09 Å and 1 O at 1.43 Å", "C9": "1 N at 1.27 Å, 1 O at 1.37 Å and 1 C at 1.48 Å", "C10 and C11": "1 O at 1.34 Å and 2 C at 1.38 to 1.43 Å", "C12": "2 O at 1.21 and 1.40 Å and 1 C at 1.44 Å", "C15": "1 N at 1.39 Å and 2 C at 1.40 Å", "H1, H2, H3, H4, H5, H6, H7, H8, H9, H10 and H11": "1 C at 1.08 to 1.09 Å", "O1, O2 and O3": "2 C at 1.34 to 1.43 Å (116 to 121° apart)", "O4": "1 C at 1.21 Å", "N": "2 C at 1.27 and 1.39 Å (117° apart)", "Cl1 and Cl2": "1 C at 1.73 Å"}, "lowest_mixture_of_other_formulas": [{"formula": "C", "share_of_atoms": 0.456}, {"formula": "(H3O)Cl·2H2O", "space_group": "Cc", "share_of_atoms": 0.324, "formation_energy_eV_per_atom": -1.036, "structure_is_from": "the Materials Project"}, {"formula": "NH4Cl", "space_group": "P-43m", "share_of_atoms": 0.176, "formation_energy_eV_per_atom": -0.706, "structure_is_from": "the Materials Project"}, {"formula": "CO2", "space_group": "Pa-3", "share_of_atoms": 0.044, "formation_energy_eV_per_atom": -1.384, "structure_is_from": "the Materials Project"}], "energy_above_that_mixture_meV_per_atom": 311}, "structure": {"cell": {"a": 7.728, "b": 8.028, "c": 12.242, "alpha": 86.01, "beta": 81.74, "gamma": 72.16}, "sites": [["C", "2i", -0.033, 0.2979, 0.1123], ["C", "2i", 0.1282, 0.7477, 0.0905], ["C", "2i", 0.0573, 0.2194, 0.9191], ["C", "2i", 0.1009, 0.2404, 0.0233], ["C", "2i", 0.1264, 0.8773, 0.6203], ["C", "2i", 0.2158, 0.6655, 0.9018], ["C", "2i", 0.19, 0.4601, 0.3865], ["C", "2i", 0.2645, 0.69, 0.0028], ["C", "2i", 0.2014, 0.1834, 0.8224], ["C", "2i", 0.2789, 1, 0.4717], ["C", "2i", 0.2959, 0.1524, 0.4095], ["C", "2i", 0.3338, 0.341, 0.6763], ["C", "2i", 0.3973, 0.838, 0.4414], ["C", "2i", 0.4272, 0.1381, 0.318], ["C", "2i", 0.4505, 0.0252, 0.7114], ["C", "2i", 0.465, 0.1746, 0.6487], ["H", "2i", 0.0057, 0.3165, 0.191], ["H", "2i", 0.0113, 0.9249, 0.6839], ["H", "2i", 0.0838, 0.5674, 0.4278], ["H", "2i", 0.0985, 0.7877, 0.5671], ["H", "2i", 0.1636, 0.4541, 0.3018], ["H", "2i", 0.3205, 0.6188, 0.8326], ["H", "2i", 0.2495, 0.8103, 0.6581], ["H", "2i", 0.3247, 0.4779, 0.3866], ["H", "2i", 0.4062, 0.6655, 0.0144], ["H", "2i", 0.3908, 0.7201, 0.4882], ["H", "2i", 0.4405, 0.252, 0.2692], ["O", "2i", 0.147, 0.0295, 0.5588], ["O", "2i", 0.1794, 0.3041, 0.4474], ["O", "2i", 0.198, 0.3353, 0.7639], ["O", "2i", 0.3266, 0.4835, 0.6342], ["N", "2i", 0.3171, 0.0342, 0.8014], ["Cl", "2i", 0.1932, 0.7829, 0.2146], ["Cl", "2i", 0.3283, 0.1952, 0.0426]], "relaxed_in": "r²SCAN+rVV10", "before_relaxation": {"source": "a measured one from the Crystallography Open Database", "space_group": "P-1", "cell": {"a": 8.079, "b": 8.088, "c": 12.7, "alpha": 87.8, "beta": 83.42, "gamma": 71.65}, "sites": [["C", "2i", 0.014, 0.2737, 0.1038], ["C", "2i", 0.0768, 0.7759, 0.0921], ["C", "2i", 0.0972, 0.2194, 0.9164], ["C", "2i", 0.1339, 0.2441, 0.0166], ["C", "2i", 0.1467, 0.8753, 0.6028], ["C", "2i", 0.151, 0.7268, 0.9057], ["C", "2i", 0.1911, 0.4512, 0.3925], ["C", "2i", 0.1962, 0.7496, 0.0024], ["C", "2i", 0.2354, 0.1887, 0.821], ["C", "2i", 0.288, 0.9962, 0.4652], ["C", "2i", 0.3, 0.1472, 0.4048], ["C", "2i", 0.3519, 0.3471, 0.6897], ["C", "2i", 0.3995, 0.8344, 0.4298], ["C", "2i", 0.4234, 0.1324, 0.3179], ["C", "2i", 0.4607, 0.0301, 0.7118], ["C", "2i", 0.4717, 0.1754, 0.6563], ["H", "2i", 0.0455, 0.294, 0.1692], ["H", "2i", 0.0557, 0.9101, 0.6606], ["H", "2i", 0.104, 0.5489, 0.4275], ["H", "2i", 0.1167, 0.8021, 0.5555], ["H", "2i", 0.1676, 0.4463, 0.3205], ["H", "2i", 0.2333, 0.7117, 0.8463], ["H", "2i", 0.2554, 0.8122, 0.6298], ["H", "2i", 0.3051, 0.464, 0.3934], ["H", "2i", 0.3104, 0.7474, 0.0086], ["H", "2i", 0.3889, 0.7331, 0.463], ["H", "2i", 0.4288, 0.231, 0.2793], ["O", "2i", 0.165, 0.025, 0.5474], ["O", "2i", 0.186, 0.2972, 0.4453], ["O", "2i", 0.2305, 0.343, 0.7757], ["O", "2i", 0.3492, 0.4847, 0.6537], ["N", "2i", 0.337, 0.0396, 0.8005], ["Cl", "2i", 0.136, 0.8017, 0.214], ["Cl", "2i", 0.3455, 0.2392, 0.0344]]}}, "measured": ["Measured at 298 K: a = 8.079 Å, b = 8.088 Å, c = 12.700 Å, α = 87.80°, β = 83.42° and γ = 71.65° (Dabiri et al., Org. Biomol. Chem., 2017; COD 7155754). The relaxed volume is 8.6% smaller. In the measured cell, the relaxed fractional coordinates put the farthest atom 0.86 Å from its measured place. One C atom's nearest N in the measured crystal lies at 1.24 Å, and in the relaxed one those two lie 1.27 Å apart. Either the calculation or the measurement may be at fault, since published coordinates are often much less sure than the cell."], "notes_on_the_results": {"notes": ["DFT reaches this structure both by itself and after a learned potential has taken the relaxation's first steps. No distortion of lower symmetry was looked for, except any that an order of spins or orbitals brings, so the crystal may be unstable against one.", "The crystal's relaxation moved far from the starting structure.", "Its volume ends 9% smaller than in the measured structure from which it began. The calculation leaves out thermal and zero-point expansion.", "The strongest bonds, judged by their lengths, form separate C₁₆H₁₁O₄NCl₂ groups, and the shortest contact between those is H–O at 2.36 Å. Between atoms other than H it is O–O at 3.03 Å.", "No moments survive from a start with parallel spins.", "The band gap is direct, at the zone-boundary point k = (0.5, 0, 0.5). The valence bands are as high at the zone-boundary point k = (0.5, 0, 0), to within 0.01 eV. Here k is in the reciprocal axes of the conventional cell."]}, "run_times": {"relaxation_and_ground_state": ["The learned potential PET-MAD, first guess at the structure, which DFT may not use (68 atoms): 41 s on 4 vCPUs (AMD EPYC).", "r²SCAN+rVV10 single point, 2 runs (68 atoms, 12 k-points, spin-polarised): 18 to 26 s each on 16 vCPUs (Intel Xeon).", "r²SCAN+rVV10 relaxation, 4 runs (68 atoms): from 41 s (18 k-points, 2 steps) to 70 s (12 k-points, 16 steps) on 16 vCPUs (Intel Xeon), summing to 3.5 min.", "r²SCAN+rVV10 single point with band energies, 2 runs (68 atoms, 18 k-points): 29 s (bands at 22 k-points) and 53 s (bands at 95 k-points) on 16 vCPUs (Intel Xeon).", "Together these used 93 vCPU-minutes."]}}